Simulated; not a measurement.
{"formula": "Y2Ir4ZnGa3", "space_group": "P-4m2", "property": "electric field gradients and quadrupole couplings", "method": {"name": "r²SCAN", "program": "dft", "known_error": "These runs use's own PAW data, which differ from the ground state's."}, "notes": ["The gradients are for atoms at rest. Vzz is the tensor's principal value of largest size. A coupling is the size of eQVzz/h, for the isotope's tabulated quadrupole moment Q (Stone, IAEA, INDC(NDS)-0833, 2021). A site's number counts its element's sites in the structure's order.", "Spin–orbit coupling is left out, which can move the gradients at and beside Ir. In our tests it moved some heavy elements' by next to nothing, and Bi's in Bi₂Se₃ by over half."], "caution": "Some of these results are doubtful; see the notes after them.", "structure": {"cell": {"a": 4.196, "c": 10.135}, "sites": [["Y", "2g", 0, 0.5, 0.2373], ["Ir", "1a", 0, 0, 0], ["Ir", "1b", 0.5, 0.5, 0], ["Ir", "2g", 0, 0.5, 0.6339], ["Zn", "1c", 0.5, 0.5, 0.5], ["Ga", "1d", 0, 0, 0.5], ["Ga", "2g", 0, 0.5, 0.8724]], "relaxed_in": "r²SCAN", "starting_structure": "a calculated one from the Alexandria database"}, "values": {"sites": {"Y": {"Vzz_1e21_V_per_m2": 0.81, "asymmetry": 0.62}, "Ir1": {"Vzz_1e21_V_per_m2": 29.9, "asymmetry": 0.0, "Vzz_axis": "along c", "isotope": "191Ir", "quadrupole_coupling_size_MHz": 590, "highest_NQR_line_MHz": 295}, "Ir2": {"Vzz_1e21_V_per_m2": 30.5, "asymmetry": 0.0, "Vzz_axis": "along c", "isotope": "191Ir", "quadrupole_coupling_size_MHz": 602, "highest_NQR_line_MHz": 301}, "Ir3": {"Vzz_1e21_V_per_m2": -10.4, "asymmetry": 0.21, "Vzz_axis": "along c (towards a neighbouring Ga)", "isotope": "191Ir", "quadrupole_coupling_size_MHz": 206, "highest_NQR_line_MHz": 104}, "Zn": {"Vzz_1e21_V_per_m2": -0.11, "asymmetry": 0.0, "isotope": "67Zn", "quadrupole_coupling_size_MHz": 0.325, "highest_NQR_line_MHz": 0.097}, "Ga1": {"Vzz_1e21_V_per_m2": -0.72, "asymmetry": 0.0, "isotope": "69Ga", "quadrupole_coupling_size_MHz": 2.98, "highest_NQR_line_MHz": 1.49}, "Ga2": {"Vzz_1e21_V_per_m2": -3.34, "asymmetry": 0.06, "isotope": "69Ga", "quadrupole_coupling_size_MHz": 13.8, "highest_NQR_line_MHz": 6.91}}}, "ground_state": {"method": "r²SCAN", "program": "dft", "energy_above_hull_meV_per_atom": 23, "magnetic_order": "none"}, "notes_on_the_results": {"notes": ["By Löwdin's projections in the DFT code, Ir1's d orbitals hold 8.12 electrons, and dxy + dx²−y² − (dxz + dyz)/2 − dz² is −0.13, with z along the axis of Vzz; Ir2's d orbitals hold 8.13 electrons, and dxy + dx²−y² − (dxz + dyz)/2 − dz² is −0.14, with z along the axis of Vzz; Ir3's d orbitals hold 8.34 electrons, and dxy + dx²−y² − (dxz + dyz)/2 − dz² is +0.05, with z along the axis of Vzz. These counts move charge from anions to cations, so they compare only between sites with like neighbours, and to about 0.03 electron. A positive imbalance makes Vzz more positive, but uneven p orbitals, which aren't counted, often outweigh it.", "The gradient at Ir1, Ir2 and Ir3 is less sure than the known error says.", "At Y, Zn, Ga1 and Ga2, a coarser mesh of k-points may change the gradient by up to a quarter, or by 0.04 × 10²¹ V/m² where it is small."]}, "run_times": {"this_property": ["r²SCAN single point with electric field gradients (10 atoms, 2,250 k-points): 3.4 min on 4 vCPUs (Intel Xeon).", "r²SCAN single point with electric field gradients on a coarser k-mesh as a check (10 atoms, 1,024 k-points): 86 s on 4 vCPUs (Intel Xeon).", "r²SCAN single point (10 atoms, 486 k-points): 39 s on 4 vCPUs (AMD EPYC).", "Together these used 22 vCPU-minutes."]}}